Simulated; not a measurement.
{"formula": "SrHg4F10", "space_group": "I4/m", "property": "electric field gradients and quadrupole couplings", "method": {"name": "r²SCAN", "program": "dft", "known_error": "These runs use's own PAW data, which differ from the ground state's."}, "notes": ["The gradients are for atoms at rest. Vzz is the tensor's principal value of largest size. A coupling is the size of eQVzz/h, for the isotope's tabulated quadrupole moment Q (Stone, IAEA, INDC(NDS)-0833, 2021). A site's number counts its element's sites in the structure's order.", "Spin–orbit coupling is left out, which can move the gradients at and beside Hg. In our tests it moved some heavy elements' by next to nothing, and Bi's in Bi₂Se₃ by over half.", "We haven't compared a gradient at Hg with measurement, so the known error doesn't cover it.", "The remaining notes are on the crystal's structure and ground state.", "The gap of a halide in r²SCAN is typically 25 to 35% too narrow, by our tests.", "With spin–orbit coupling a gap in r²SCAN is usually too narrow, so it needn't be nearer the real one than the gap without."], "values": {"sites": {"Sr": {"Vzz_1e21_V_per_m2": 0.035, "asymmetry": 0.0, "isotope": "87Sr", "quadrupole_coupling_size_MHz": 0.26, "highest_NQR_line_MHz": 0.043}, "Hg": {"Vzz_1e21_V_per_m2": 1.09, "asymmetry": 0.78, "Vzz_axis": "at right angles to c", "isotope": "201Hg", "quadrupole_coupling_size_MHz": 10.2, "highest_NQR_line_MHz": 5.59}, "F1": {"Vzz_1e21_V_per_m2": 0.35, "asymmetry": 0.0}, "F2": {"Vzz_1e21_V_per_m2": -4.0, "asymmetry": 0.06}}}, "structure": {"cell": {"a": 8.848, "c": 5.599}, "sites": [["Sr", "2a", 0, 0, 0], ["Hg", "8h", 0.198, 0.4006, 0], ["F", "4d", 0, 0.5, 0.25], ["F", "16i", 0.1012, 0.2043, 0.2548]], "relaxed_in": "r²SCAN", "starting_structure": "a guess, made by putting other elements into another crystal's structure, and relaxing or resizing it with learned potentials"}, "ground_state": {"method": "r²SCAN", "program": "dft", "energy_above_hull_meV_per_atom": 5, "magnetic_order": "none"}, "run_times": {"this_property": ["r²SCAN single point with electric field gradients (15 atoms, 180 k-points): 28 s on 4 vCPUs (Intel Xeon)."]}}